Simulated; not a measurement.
{"formula": "BaAg2F6", "space_group": "P-31m", "property": "infrared spectrum", "method": {"name": "PBEsol+U (U = 5 eV on Ag), from the harmonic vibrations at Γ and the Born charges", "program": "dft", "known_error": "In our tests of r²SCAN on 200 measured infrared and Raman lines of 41 crystals, half of the frequencies were within 1.6% and nine in ten within 7%, soft ones worst, but no intensity was compared with a measurement; none of those tests was on a magnet or was in PBEsol+U."}, "notes": ["By symmetry, the optical modes are 6Ag + 6Bg, seen in Raman spectra alone; and 5Au + 7Bu, seen in infrared spectra alone.", "Only a few kinds of bond are examined in naming a mode's motion, so it may also stretch others.", "The lines are at their harmonic, transverse frequencies. Stability away from Γ wasn't calculated. Intensities are areas, averaged over directions and for a mole of the formula as it's written. A relative one has the largest as 100, and is null where symmetry forbids the line. Brackets give the direction of the field that is absorbed. Only the main shares of the kinetic energy are given.", "HSE06, or a U, can also open a gap in a crystal that is really a metal, and an insulator's response then doesn't apply to it.", "The remaining notes are on the crystal's structure and ground state.", "Without a U, r²SCAN can turn an insulating oxide or halide with moments into a metal.", "r²SCAN can give a metal moments that are too large, or that the real one lacks, and can choose the wrong order."], "caution": "Some of these results are doubtful; see the notes after them.", "structure": {"cell": {"a": 5.988, "c": 5.165}, "sites": [["Ag", "2c", "1/3", "2/3", 0], ["Ba", "1b", 0, 0, 0.5], ["F", "6k", 0.362, 0, 0.2133]], "relaxed_in": "r²SCAN", "starting_structure": "a calculated one from the Alexandria database"}, "values": {"infrared_active_lines": 12, "strongest_line_cm-1": 385, "its_intensity_km_per_mol": 527, "total_intensity_km_per_mol": 1867, "highest_polar_longitudinal_frequency_cm-1": 464, "lines": [{"frequency_cm-1": 55, "symmetry": "Bg", "relative_intensity": null, "raman_active": true, "kinetic_energy": "F 61%, Ag 39%"}, {"frequency_cm-1": 56, "symmetry": "Bu (⊥ b)", "relative_intensity": 10, "raman_active": false, "kinetic_energy": "F 62%, Ba 35%"}, {"frequency_cm-1": 92, "symmetry": "Au (∥ b)", "relative_intensity": 13, "raman_active": false, "kinetic_energy": "Ba 60%, F 27%"}, {"frequency_cm-1": 98, "symmetry": "Bu (⊥ b)", "relative_intensity": 2, "raman_active": false, "kinetic_energy": "Ba 64%, Ag 30%"}, {"frequency_cm-1": 101, "symmetry": "Bg", "relative_intensity": null, "raman_active": true, "kinetic_energy": "Ag 85%"}, {"frequency_cm-1": 112, "symmetry": "Ag", "relative_intensity": null, "raman_active": true, "kinetic_energy": "F 90%"}, {"frequency_cm-1": 117, "symmetry": "Bu (⊥ b)", "relative_intensity": 0, "raman_active": false, "kinetic_energy": "F 85%"}, {"frequency_cm-1": 135, "symmetry": "Bg", "relative_intensity": null, "raman_active": true, "kinetic_energy": "Ag 50%, F 50%"}, {"frequency_cm-1": 142, "symmetry": "Au (∥ b)", "relative_intensity": 2, "raman_active": false, "kinetic_energy": "F 79%, Ag 16%"}, {"frequency_cm-1": 144, "symmetry": "Ag", "relative_intensity": null, "raman_active": true, "kinetic_energy": "F 61%, Ag 39%"}, {"frequency_cm-1": 148, "symmetry": "Bu (⊥ b)", "relative_intensity": 21, "raman_active": false, "kinetic_energy": "F 50%, Ag 32%, Ba 18%"}, {"frequency_cm-1": 171, "symmetry": "Ag", "relative_intensity": null, "raman_active": true, "kinetic_energy": "F 74%, Ag 26%"}, {"frequency_cm-1": 186, "symmetry": "Bu (⊥ b)", "relative_intensity": 54, "raman_active": false, "kinetic_energy": "F 75%, Ba 18%"}, {"frequency_cm-1": 206, "symmetry": "Ag", "relative_intensity": null, "raman_active": true, "kinetic_energy": "F 94%"}, {"frequency_cm-1": 208, "symmetry": "Au (∥ b)", "relative_intensity": 8, "raman_active": false, "kinetic_energy": "F 94%"}, {"frequency_cm-1": 221, "symmetry": "Bg", "relative_intensity": null, "raman_active": true, "kinetic_energy": "F 96%"}, {"frequency_cm-1": 238, "symmetry": "Bg", "relative_intensity": null, "raman_active": true, "kinetic_energy": "F 98%", "motion": "stretches Ag–F"}, {"frequency_cm-1": 286, "symmetry": "Bu (⊥ b)", "relative_intensity": 9, "raman_active": false, "kinetic_energy": "F 99%", "motion": "stretches Ag–F"}, {"frequency_cm-1": 347, "symmetry": "Au (∥ b)", "relative_intensity": 90, "raman_active": false, "kinetic_energy": "F 81%, Ag 19%", "motion": "stretches Ag–F"}, {"frequency_cm-1": 384, "symmetry": "Ag", "relative_intensity": null, "raman_active": true, "kinetic_energy": "F 89%", "motion": "stretches Ag–F"}, {"frequency_cm-1": 385, "symmetry": "Bu (⊥ b)", "relative_intensity": 100, "raman_active": false, "kinetic_energy": "F 74%, Ag 26%", "motion": "stretches Ag–F"}, {"frequency_cm-1": 385, "symmetry": "Bg", "relative_intensity": null, "raman_active": true, "kinetic_energy": "F 81%, Ag 19%", "motion": "stretches Ag–F"}, {"frequency_cm-1": 407, "symmetry": "Au (∥ b)", "relative_intensity": 45, "raman_active": false, "kinetic_energy": "F 94%", "motion": "stretches Ag–F"}, {"frequency_cm-1": 431, "symmetry": "Ag", "relative_intensity": null, "raman_active": true, "kinetic_energy": "F 92%", "motion": "stretches Ag–F"}]}, "ground_state": {"method": "r²SCAN", "program": "dft", "energy_above_hull_meV_per_atom": 109, "magnetic_order": "ferromagnetic", "kind_of_order_is_decided_in_this_method": false}, "notes_on_the_results": {"notes": ["Those differ slightly, which adds to the error of any difference between the runs, and can by itself fail a check.", "In r²SCAN the gap is under 0.3 eV, so the crystal was relaxed again in PBEsol+U, with a U of 5 eV on Ag. These results are for that crystal, and the structure that is given is the one from which it began. The new cell is 1.8% larger, with the space group C2/m, and its gap on the k-mesh is 1.42 eV. Any axes, sites and symmetries in these results are that group's.", "The second strongest line, at 347 cm⁻¹, is 90% as strong as the strongest, so a small error could make them change places.", "The Born charges, as means over directions and each element's atoms, are 2.01 for Ag, 2.88 for Ba and −1.15 for F. A line's dipole needn't follow from the mean Born charges, since their principal values run from 1.40 to 2.62 for Ag and from −1.79 to −0.49 for F.", "In PBEsol+U the crystal relaxed again into space group C2/m. So the given structure's own values may differ.", "The crystal has no gap in r²SCAN, and a separate run found one of 1.28 eV in HSE06. That gap is from a start with the d or f orbitals filled another way, which ends 30 meV per atom below the usual start, with no atom moved. A run from such a start needn't keep the magnetic order.", "The remaining notes are on the crystal's structure and ground state.", "The magnetic order is undecided, since the lowest states are too close to rank with confidence.", "The Ag ions lie on a symmetry axis and, by a rough count from the net moment, may have their d level partly filled, and no run started from a Jahn–Teller distortion that alternates from ion to ion. So r²SCAN could have missed a gap that needs such a distortion, or an order of the orbitals or charges."]}, "run_times": {"this_property": ["PBEsol+U single point, 10 runs (9 atoms, spin-polarised): from 8 s to 48 s (both of those: 80 k-points) on 4 vCPUs (Intel Xeon), summing to 2.8 min.", "PBEsol+U search for the lowest filling of the orbitals, 3 runs (9 atoms, 3×3×3 k-mesh, spin-polarised, light settings): 8 s to 3.8 min each on 4 vCPUs (Intel Xeon), summing to 4.4 min.", "PBEsol+U single point, 2 runs (9 atoms, 80 k-points, spin-polarised): 48 s to 2.5 min each on 4 vCPUs (Intel Xeon).", "PBEsol+U relaxation, 2 runs (9 atoms, spin-polarised): 4 s (135 k-points, 2 steps) and 10 s (150 k-points, 11 steps) on 16 vCPUs (AMD EPYC).", "PBEsol+U relaxation (9 atoms, 60 k-points, spin-polarised, 9 steps): 33 s on 4 vCPUs (Intel Xeon).", "PBEsol+U single point with band energies (9 atoms, 240 k-points, bands at 126 k-points, spin-polarised): 27 s on 16 vCPUs (Intel Xeon).", "PBEsol+U single point with band energies (9 atoms, 240 k-points, bands at 37 k-points, spin-polarised): 22 s on 4 vCPUs (Intel Xeon).", "PBEsol+U DFPT Γ-point phonons, permittivity and Born charges with their ground state (9 atoms, 90 k-points, further k-points of its own for the field's response, spin-polarised): 22 s on 16 vCPUs (AMD EPYC).", "Together these used 62 vCPU-minutes."]}}